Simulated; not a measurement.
{"formula": "CsBaZnBr5", "space_group": "C2/c", "property": "effective masses", "method": {"name": "r²SCAN+rVV10 without spin–orbit coupling or phonons, as the bare bands' conductivity masses, averaged over each edge's carriers at 300 K", "program": "The DFT code and BoltzTraP2 26.3.1", "known_error": "We have no test on bands as narrow as its holes', whose masses depend strongly on the functional, and whose real carriers often hop as small polarons, while in our tests the electrons' masses of 12 semiconductors were 8% off HSE06's."}, "notes": ["A carrier's mass is the harmonic mean over directions.", "The distance to the next band is the least at one k-point, among the states within 0.1 eV of the edge.", "Coordinates of k are in the reciprocal axes of the conventional cell.", "The remaining notes are on the crystal's structure and ground state.", "The gap of a halide in r²SCAN+rVV10 is typically 25 to 35% too narrow, by our tests."], "structure": {"cell": {"a": 9.867, "b": 13.564, "c": 10.561, "beta": 113.6}, "sites": [["Cs", "4e", 0, 0.3642, 0.25], ["Ba", "4a", 0, 0, 0], ["Zn", "4e", 0, 0.6874, 0.25], ["Br", "4e", 0, 0.1128, 0.25], ["Br", "8f", 0.1243, 0.2136, 0.6397], ["Br", "8f", 0.1673, 0.4146, 0.9371]], "relaxed_in": "r²SCAN+rVV10", "starting_structure": "a calculated one from the Alexandria database"}, "values": {"electron_mass_mₑ": 0.44, "electron_masses_by_direction_mₑ": {"at 4° from the normal to the bc plane": 0.4, "along b": 0.42, "at 4° from c": 0.52}, "electron_density_of_states_mass_mₑ": 0.43, "effective_density_of_conduction_states_at_300_K_per_cm3": 7.1e+18, "conduction_bottom_at": "Γ", "distance_to_the_next_conduction_band_eV": 0.8, "hole_mass_mₑ": 6.0, "hole_masses_by_direction_mₑ": {"along c": 3.5, "normal to the bc plane": 7.1, "along b": 14}, "hole_density_of_states_mass_mₑ": 7.3, "effective_density_of_valence_states_at_300_K_per_cm3": 4.9e+20, "valence_top_at": "zone-boundary point k = (0, 1, 0)", "distance_to_the_next_valence_band_eV": 0.0}, "ground_state": {"method": "r²SCAN+rVV10", "program": "dft", "energy_above_hull_meV_per_atom": 98, "magnetic_order": "none"}, "notes_on_the_results": {"notes": ["The valence band comes within 0.02 eV of its top at Γ too."]}, "run_times": {"this_property": ["r²SCAN+rVV10 single point with band energies, 5 runs (16 atoms, 18 k-points): from 10 s (bands at 30 k-points) to 76 s (bands at 320 k-points) on 16 vCPUs, summing to 2.4 min.", "BoltzTraP2, band interpolation and Boltzmann transport (16 atoms, 13 bands, 392 irreducible k-points): 5 s on 4 vCPUs (Intel Xeon).", "Together these used 38 vCPU-minutes."]}}